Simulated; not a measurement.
{"material": "amorphous Hf₂Lu₂O₇ on GaN", "family": "amorphous insulators on GaN and silicon carbide", "design": {"channel": "GaN", "host": "Hf", "guest": "Lu", "share": 0.5, "nitrogen": 0}, "what": "one periodic stack of amorphous Hf₂Lu₂O₇ and GaN(0001), with two interfaces", "formula": "Ga120Hf20Lu20H18N120O79", "method": "Quenched from the melt with the learned potential PET-MAD, and partly relaxed in r²SCAN with the channel's inner planes held. The barriers use this stack's line-up, HSE06 edges for the channel, and dielectric-dependent PBE0 edges for the vibrating glass. The channel is two mirrored halves, whose backs are capped with hydrogen and face each other across a gap.", "check_against_measurements": {"summary": "Barriers for holes were compared with 18 photoemission values from three groups, mostly of simple oxides on GaN. A change of insulator within one group's values was 0.63 eV off, against 1.03 eV for predicting no change, but among the metal oxides alone it was hardly better than predicting no change. Barriers for electrons failed the same check (1.6 eV off, no better than no change), and oxynitrides, the interface's own dipole and the other properties are unchecked.", "properties": {"barrier for holes": {"bar": "missed, with an error in a change of 0.63 eV, where 0.5 was allowed and predicting no change gives 1.03", "least_change_taken_as_resolved": "0.65 eV"}}, "failed": {"barrier for electrons": "an error in a change of 1.63 eV, against a bar of 0.50 and 1.60 for predicting no change"}}, "known_limit": "Against 12 measured cases on GaN and SiC, ten of this method's conduction edges were within about 0.8 eV, as often high as low. MgO's was about 3 eV too low, and that of an oxide of Al and Ti 1.5 eV too high. So a change in the barrier for electrons between insulators was no better than predicting none.", "caveats": ["By our own rule, a cell is partly crystallised if its cations' strongest Bragg peak is over half a perfect crystal's. Glassy ones have 0.15 to 0.4 of it, and some lie between.", "The hybrid's gaps of these glasses can miss those of real films by about 2 eV either way. Silica's is 9.9 eV against a measured 8.9 (Afanas'ev and Stesmans, 2000), and MgO's barriers on GaN are 2.3 eV for holes and 0.1 for electrons, against a measured 1.2 and 2.8 (Supardan and colleagues, 2019)."], "against_photoemission": "This very pair wasn't compared. In the check's HfO₂ on GaN, the barrier for holes is 0.31 eV above the median of 2 series of measurements (whose values span 1.3 eV). This design may miss by another amount.", "quench_ps": 14.1, "partly_crystallised": false, "strongest_bragg_peak_of_the_cations": 0.243, "barriers_ev": {"electrons": 1.749, "holes": 1.126}, "r2scan_gap_at_one_k_point_ev": 2.234, "largest_force_left_ev_angstrom": 0.058, "structure_from_learned_potential": {"lattice_angstrom": [[9.567, 5.524, 0.0], [-9.567, 5.524, 0.0], [0.0, 0.0, 45.499]], "sites_fractional": [["Ga", 0.0054, 0.5035, 0.6167], ["Ga", 0.1796, 0.8385, 0.6187], ["Ga", 0.0022, 0.0001, 0.6089], ["Ga", 0.1701, 0.3357, 0.6169], ["Ga", 0.3387, 0.6685, 0.6158], ["Ga", 0.3386, 0.1687, 0.6183], ["Ga", 0.4983, 0.4945, 0.6181], ["Ga", 0.6723, 0.8353, 0.6162], ["Ga", 0.5053, 0.002, 0.6156], ["Ga", 0.671, 0.3347, 0.6174], ["Ga", 0.8389, 0.6642, 0.6153], ["Ga", 0.8407, 0.172, 0.6181], ["N", 0.1713, 0.6704, 0.6025], ["N", 0.3381, 0.0044, 0.6026], ["N", 0.1709, 0.1683, 0.6033], ["N", 0.337, 0.5004, 0.6024], ["N", 0.5058, 0.8349, 0.6023], ["N", 0.5031, 0.3327, 0.6028], ["N", 0.6685, 0.6641, 0.6034], ["N", 0.8372, 0.0036, 0.6017], ["N", 0.6729, 0.1683, 0.6028], ["N", 0.8376, 0.4981, 0.6019], ["N", 0.0079, 0.8349, 0.6031], ["N", 0.0057, 0.3368, 0.6026], ["Ga", 0.167, 0.667, 0.5598], ["Ga", 0.3337, 0.0006, 0.5599], ["Ga", 0.1696, 0.1691, 0.5591], ["Ga", 0.3344, 0.5004, 0.5597], ["Ga", 0.5004, 0.8335, 0.5594], ["Ga", 0.5009, 0.3335, 0.56], ["Ga", 0.666, 0.6655, 0.5601], ["Ga", 0.8319, 0.0008, 0.5586], ["Ga", 0.6676, 0.1673, 0.56], ["Ga", 0.8336, 0.4986, 0.5594], ["Ga", 0.0014, 0.8317, 0.559], ["Ga", 0.0005, 0.3338, 0.5599], ["N", 0.0, 0.5, 0.5455], ["N", 0.1667, 0.8333, 0.5455], ["N", 0.0, 0.0, 0.5455], ["N", 0.1667, 0.3333, 0.5455], ["N", 0.3333, 0.6667, 0.5455], ["N", 0.3333, 0.1667, 0.5455], ["N", 0.5, 0.5, 0.5455], ["N", 0.6667, 0.8333, 0.5455], ["N", 0.5, 0.0, 0.5455], ["N", 0.6667, 0.3333, 0.5455], ["N", 0.8333, 0.6667, 0.5455], ["N", 0.8333, 0.1667, 0.5455], ["Ga", 0.0, 0.5, 0.5025], ["Ga", 0.1667, 0.8333, 0.5025], ["Ga", 0.0, 0.0, 0.5025], ["Ga", 0.1667, 0.3333, 0.5025], ["Ga", 0.3333, 0.6667, 0.5025], ["Ga", 0.3333, 0.1667, 0.5025], ["Ga", 0.5, 0.5, 0.5025], ["Ga", 0.6667, 0.8333, 0.5025], ["Ga", 0.5, 0.0, 0.5025], ["Ga", 0.6667, 0.3333, 0.5025], ["Ga", 0.8333, 0.6667, 0.5025], ["Ga", 0.8333, 0.1667, 0.5025], ["N", 0.1667, 0.6667, 0.4884], ["N", 0.3333, 1.0, 0.4884], ["N", 0.1667, 0.1667, 0.4884], ["N", 0.3333, 0.5, 0.4884], ["N", 0.5, 0.8333, 0.4884], ["N", 0.5, 0.3333, 0.4884], ["N", 0.6667, 0.6667, 0.4884], ["N", 0.8333, 1.0, 0.4884], ["N", 0.6667, 0.1667, 0.4884], ["N", 0.8333, 0.5, 0.4884], ["N", 0.0, 0.8333, 0.4884], ["N", 1.0, 0.3333, 0.4884], ["Ga", 0.1667, 0.6667, 0.4454], ["Ga", 0.3333, 1.0, 0.4454], ["Ga", 0.1667, 0.1667, 0.4454], ["Ga", 0.3333, 0.5, 0.4454], ["Ga", 0.5, 0.8333, 0.4454], ["Ga", 0.5, 0.3333, 0.4454], ["Ga", 0.6667, 0.6667, 0.4454], ["Ga", 0.8333, 1.0, 0.4454], ["Ga", 0.6667, 0.1667, 0.4454], ["Ga", 0.8333, 0.5, 0.4454], ["Ga", 0.0, 0.8333, 0.4454], ["Ga", 1.0, 0.3333, 0.4454], ["N", 0.0, 0.5, 0.4314], ["N", 0.1667, 0.8333, 0.4314], ["N", 0.0, 0.0, 0.4314], ["N", 0.1667, 0.3333, 0.4314], ["N", 0.3333, 0.6667, 0.4314], ["N", 0.3333, 0.1667, 0.4314], ["N", 0.5, 0.5, 0.4314], ["N", 0.6667, 0.8333, 0.4314], ["N", 0.5, 0.0, 0.4314], ["N", 0.6667, 0.3333, 0.4314], ["N", 0.8333, 0.6667, 0.4314], ["N", 0.8333, 0.1667, 0.4314], ["Ga", 0.0, 0.5, 0.3883], ["Ga", 0.1667, 0.8333, 0.3883], ["Ga", 0.0, 0.0, 0.3883], ["Ga", 0.1667, 0.3333, 0.3883], ["Ga", 0.3333, 0.6667, 0.3883], ["Ga", 0.3333, 0.1667, 0.3883], ["Ga", 0.5, 0.5, 0.3883], ["Ga", 0.6667, 0.8333, 0.3883], ["Ga", 0.5, 0.0, 0.3883], ["Ga", 0.6667, 0.3333, 0.3883], ["Ga", 0.8333, 0.6667, 0.3883], ["Ga", 0.8333, 0.1667, 0.3883], ["N", 0.1667, 0.6667, 0.3743], ["N", 0.3333, 1.0, 0.3743], ["N", 0.1667, 0.1667, 0.3743], ["N", 0.3333, 0.5, 0.3743], ["N", 0.5, 0.8333, 0.3743], ["N", 0.5, 0.3333, 0.3743], ["N", 0.6667, 0.6667, 0.3743], ["N", 0.8333, 1.0, 0.3743], ["N", 0.6667, 0.1667, 0.3743], ["N", 0.8333, 0.5, 0.3743], ["N", 0.0, 0.8333, 0.3743], ["N", 1.0, 0.3333, 0.3743], ["H", 0.3333, 1.0, 0.3519], ["H", 0.1667, 0.1667, 0.3519], ["H", 0.3333, 0.5, 0.3519], ["H", 0.5, 0.8333, 0.3519], ["H", 0.6667, 0.6667, 0.3519], ["H", 0.6667, 0.1667, 0.3519], ["H", 0.8333, 0.5, 0.3519], ["H", 0.0, 0.8333, 0.3519], ["H", 1.0, 0.3333, 0.3519], ["Ga", 0.9945, 0.4987, 0.0032], ["Ga", 0.1621, 0.8313, 0.0015], ["Ga", 0.9961, 0.0007, 0.0008], ["Ga", 0.1608, 0.3334, 0.0009], ["Ga", 0.3342, 0.6658, 0.0013], ["Ga", 0.3287, 0.1662, 0.9999], ["Ga", 0.4996, 0.4978, 0.9974], ["Ga", 0.6681, 0.8323, 0.9981], ["Ga", 0.4942, 0.9984, 0.9989], ["Ga", 0.6616, 0.3273, 0.9985], ["Ga", 0.8302, 0.6638, 0.9991], ["Ga", 0.8233, 0.1614, 0.0005], ["N", 0.1661, 0.6651, 0.0148], ["N", 0.3289, 0.9995, 0.014], ["N", 0.1632, 0.1672, 0.0144], ["N", 0.3325, 0.4976, 0.0132], ["N", 0.5005, 0.8342, 0.013], ["N", 0.4964, 0.3316, 0.0129], ["N", 0.6635, 0.6639, 0.0135], ["N", 0.8292, 0.9989, 0.014], ["N", 0.6592, 0.1627, 0.0144], ["N", 0.8265, 0.4965, 0.0142], ["N", 0.9955, 0.8323, 0.0139], ["N", 0.9925, 0.3293, 0.0146], ["Ga", 0.1672, 0.6668, 0.0577], ["Ga", 0.3335, 0.0005, 0.057], ["Ga", 0.1665, 0.1666, 0.0572], ["Ga", 0.3342, 0.4995, 0.0567], ["Ga", 0.5012, 0.8343, 0.0565], ["Ga", 0.4999, 0.3337, 0.0563], ["Ga", 0.6661, 0.6662, 0.0563], ["Ga", 0.8324, 0.9995, 0.057], ["Ga", 0.6656, 0.1665, 0.057], ["Ga", 0.8314, 0.4995, 0.0571], ["Ga", 0.9989, 0.8329, 0.057], ["Ga", 0.9989, 0.3322, 0.0575], ["N", 0.0, 0.5, 0.0711], ["N", 0.1667, 0.8333, 0.0711], ["N", 0.0, 0.0, 0.0711], ["N", 0.1667, 0.3333, 0.0711], ["N", 0.3333, 0.6667, 0.0711], ["N", 0.3333, 0.1667, 0.0711], ["N", 0.5, 0.5, 0.0711], ["N", 0.6667, 0.8333, 0.0711], ["N", 0.5, 0.0, 0.0711], ["N", 0.6667, 0.3333, 0.0711], ["N", 0.8333, 0.6667, 0.0711], ["N", 0.8333, 0.1667, 0.0711], ["Ga", 0.0, 0.5, 0.1142], ["Ga", 0.1667, 0.8333, 0.1142], ["Ga", 0.0, 0.0, 0.1142], ["Ga", 0.1667, 0.3333, 0.1142], ["Ga", 0.3333, 0.6667, 0.1142], ["Ga", 0.3333, 0.1667, 0.1142], ["Ga", 0.5, 0.5, 0.1142], ["Ga", 0.6667, 0.8333, 0.1142], ["Ga", 0.5, 0.0, 0.1142], ["Ga", 0.6667, 0.3333, 0.1142], ["Ga", 0.8333, 0.6667, 0.1142], ["Ga", 0.8333, 0.1667, 0.1142], ["N", 0.1667, 0.6667, 0.1282], ["N", 0.3333, 1.0, 0.1282], ["N", 0.1667, 0.1667, 0.1282], ["N", 0.3333, 0.5, 0.1282], ["N", 0.5, 0.8333, 0.1282], ["N", 0.5, 0.3333, 0.1282], ["N", 0.6667, 0.6667, 0.1282], ["N", 0.8333, 1.0, 0.1282], ["N", 0.6667, 0.1667, 0.1282], ["N", 0.8333, 0.5, 0.1282], ["N", 0.0, 0.8333, 0.1282], ["N", 1.0, 0.3333, 0.1282], ["Ga", 0.1667, 0.6667, 0.1712], ["Ga", 0.3333, 1.0, 0.1712], ["Ga", 0.1667, 0.1667, 0.1712], ["Ga", 0.3333, 0.5, 0.1712], ["Ga", 0.5, 0.8333, 0.1712], ["Ga", 0.5, 0.3333, 0.1712], ["Ga", 0.6667, 0.6667, 0.1712], ["Ga", 0.8333, 1.0, 0.1712], ["Ga", 0.6667, 0.1667, 0.1712], ["Ga", 0.8333, 0.5, 0.1712], ["Ga", 0.0, 0.8333, 0.1712], ["Ga", 1.0, 0.3333, 0.1712], ["N", 0.0, 0.5, 0.1853], ["N", 0.1667, 0.8333, 0.1853], ["N", 0.0, 0.0, 0.1853], ["N", 0.1667, 0.3333, 0.1853], ["N", 0.3333, 0.6667, 0.1853], ["N", 0.3333, 0.1667, 0.1853], ["N", 0.5, 0.5, 0.1853], ["N", 0.6667, 0.8333, 0.1853], ["N", 0.5, 0.0, 0.1853], ["N", 0.6667, 0.3333, 0.1853], ["N", 0.8333, 0.6667, 0.1853], ["N", 0.8333, 0.1667, 0.1853], ["Ga", 0.0, 0.5, 0.2283], ["Ga", 0.1667, 0.8333, 0.2283], ["Ga", 0.0, 0.0, 0.2283], ["Ga", 0.1667, 0.3333, 0.2283], ["Ga", 0.3333, 0.6667, 0.2283], ["Ga", 0.3333, 0.1667, 0.2283], ["Ga", 0.5, 0.5, 0.2283], ["Ga", 0.6667, 0.8333, 0.2283], ["Ga", 0.5, 0.0, 0.2283], ["Ga", 0.6667, 0.3333, 0.2283], ["Ga", 0.8333, 0.6667, 0.2283], ["Ga", 0.8333, 0.1667, 0.2283], ["N", 0.1667, 0.6667, 0.2424], ["N", 0.3333, 1.0, 0.2424], ["N", 0.1667, 0.1667, 0.2424], ["N", 0.3333, 0.5, 0.2424], ["N", 0.5, 0.8333, 0.2424], ["N", 0.5, 0.3333, 0.2424], ["N", 0.6667, 0.6667, 0.2424], ["N", 0.8333, 1.0, 0.2424], ["N", 0.6667, 0.1667, 0.2424], ["N", 0.8333, 0.5, 0.2424], ["N", 0.0, 0.8333, 0.2424], ["N", 1.0, 0.3333, 0.2424], ["H", 0.3333, 1.0, 0.2648], ["H", 0.1667, 0.1667, 0.2648], ["H", 0.3333, 0.5, 0.2648], ["H", 0.5, 0.8333, 0.2648], ["H", 0.6667, 0.6667, 0.2648], ["H", 0.6667, 0.1667, 0.2648], ["H", 0.8333, 0.5, 0.2648], ["H", 0.0, 0.8333, 0.2648], ["H", 1.0, 0.3333, 0.2648], ["O", 0.0428, 0.1832, 0.8531], ["O", 0.0085, 0.2145, 0.9116], ["O", 0.4366, 0.2723, 0.7161], ["Lu", 0.4916, 0.6679, 0.7388], ["Hf", 0.3999, 0.5955, 0.8461], ["Lu", 0.6969, 0.9499, 0.8643], ["O", 0.8634, 0.3684, 0.8134], ["O", 0.6889, 0.1413, 0.6995], ["Lu", 0.6037, 0.0521, 0.7418], ["O", 0.0234, 0.442, 0.7685], ["O", 0.5427, 0.8325, 0.7052], ["O", 0.8224, 0.9946, 0.8206], ["Hf", 0.8333, 0.6906, 0.739], ["Hf", 0.0881, 0.041, 0.8693], ["O", 0.9221, 0.6898, 0.8951], ["O", 0.1124, 0.9848, 0.9113], ["O", 0.0988, 0.804, 0.7334], ["Lu", 0.9809, 0.7603, 0.8072], ["O", 0.4136, 0.3983, 0.7762], ["O", 0.2984, 0.1575, 0.9589], ["O", 0.7611, 0.1624, 0.8491], ["O", 0.5719, 0.8702, 0.7653], ["O", 0.6796, 0.6746, 0.9119], ["O", 0.3046, 0.6655, 0.7551], ["Hf", 0.7568, 0.6783, 0.8715], ["O", 0.6346, 0.3924, 0.7877], ["O", 0.0875, 0.8851, 0.8463], ["Hf", 0.63, 0.1339, 0.9286], ["Hf", 0.3799, 0.8412, 0.685], ["Hf", 0.1158, 0.6392, 0.7473], ["O", 0.4948, 0.4837, 0.6588], ["O", 0.8645, 0.1794, 0.6576], ["O", 0.6432, 0.6066, 0.7185], ["Lu", 0.3058, 0.9934, 0.9322], ["O", 0.132, 0.3218, 0.9602], ["O", 0.8004, 0.1695, 0.9597], ["Hf", 0.1368, 0.3615, 0.8823], ["Lu", 0.0232, 0.7197, 0.6853], ["Hf", 0.4706, 0.254, 0.7596], ["O", 0.9064, 0.8236, 0.7048], ["O", 0.2662, 0.6739, 0.8391], ["O", 0.9943, 0.0129, 0.9598], ["Lu", 0.5142, 0.6775, 0.9336], ["Lu", 0.1176, 0.0012, 0.7395], ["Hf", 0.5898, 0.5499, 0.801], ["O", 0.025, 0.3804, 0.709], ["O", 0.2528, 0.7997, 0.9078], ["O", 0.2071, 0.4233, 0.8207], ["O", 0.0035, 0.5037, 0.9621], ["O", 0.6748, 0.3281, 0.6577], ["O", 0.1927, 0.35, 0.6574], ["O", 0.1648, 0.8165, 0.961], ["O", 0.0558, 0.1975, 0.7875], ["Lu", 0.6815, 0.6595, 0.6749], ["Lu", 0.7685, 0.0097, 0.6879], ["O", 0.4797, 0.0085, 0.9583], ["O", 0.0167, 0.5072, 0.6576], ["Lu", 0.6817, 0.4894, 0.9332], ["O", 0.8954, 0.5986, 0.7722], ["O", 0.6818, 0.8243, 0.958], ["O", 0.5929, 0.7245, 0.8609], ["O", 0.3298, 0.4925, 0.7076], ["Lu", 0.4489, 0.2847, 0.8702], ["Lu", 0.3932, 0.7947, 0.795], ["O", 0.523, 0.9354, 0.8301], ["Hf", 0.9534, 0.3298, 0.9376], ["Lu", 0.8407, 0.3524, 0.6861], ["Lu", 0.5083, 0.1677, 0.6838], ["Hf", 0.3229, 0.3209, 0.688], ["O", 0.8461, 0.0575, 0.7345], ["O", 0.7671, 0.659, 0.8262], ["O", 0.4827, 0.0835, 0.7791], ["O", 0.7617, 0.1585, 0.7829], ["O", 0.0992, 0.4945, 0.9103], ["Lu", 0.7843, 0.9331, 0.7765], ["Lu", 0.8791, 0.8346, 0.9312], ["O", 0.1967, 0.6744, 0.7036], ["O", 0.3355, 0.5177, 0.8866], ["O", 0.5122, 0.5062, 0.9561], ["O", 0.8021, 0.3124, 0.9089], ["Hf", 0.0871, 0.5289, 0.8167], ["O", 0.6309, 0.9858, 0.9051], ["O", 0.3348, 0.6702, 0.6563], ["O", 0.5827, 0.2511, 0.8426], ["O", 0.948, 0.8752, 0.7687], ["O", 0.2644, 0.1617, 0.8396], ["O", 0.9786, 0.6036, 0.8391], ["O", 0.409, 0.9912, 0.7144], ["O", 0.2018, 0.8454, 0.6589], ["Hf", 0.1486, 0.1721, 0.937], ["O", 0.2636, 0.1339, 0.7722], ["O", 0.4793, 0.1557, 0.906], ["O", 0.7059, 0.846, 0.6557], ["O", 0.8515, 0.656, 0.655], ["O", 0.6624, 0.2788, 0.7409], ["Hf", 0.9248, 0.2039, 0.8217], ["O", 0.2399, 0.2381, 0.8943], ["Lu", 0.0338, 0.2528, 0.7419], ["Hf", 0.254, 0.2716, 0.8058], ["Hf", 0.8089, 0.3868, 0.7715], ["O", 0.4523, 0.4399, 0.8355], ["O", 0.1503, 0.1861, 0.7145], ["Hf", 0.183, 0.5036, 0.6814], ["O", 0.1545, 0.7168, 0.7913], ["O", 0.8707, 0.9034, 0.879], ["O", 0.6626, 0.4628, 0.882], ["O", 0.6554, 0.3174, 0.9582], ["O", 0.8361, 0.6598, 0.9585], ["O", 0.6845, 0.6975, 0.7686], ["O", 0.4755, 0.6546, 0.8038], ["Hf", 0.6069, 0.1254, 0.8161], ["Hf", 0.1756, 0.6596, 0.9402], ["O", 0.8931, 0.5477, 0.7166], ["Lu", 0.799, 0.3757, 0.8623], ["Lu", 0.1088, 0.7387, 0.8724], ["O", 0.4927, 0.9949, 0.6559], ["O", 0.3438, 0.1853, 0.6589], ["O", 0.3373, 0.6647, 0.9592], ["O", 0.0134, 0.3969, 0.8549]]}, "structure_after_r2scan": {"lattice_angstrom": [[9.567, 5.524, 0.0], [-9.567, 5.524, 0.0], [0.0, 0.0, 45.499]], "sites_fractional": [["Ga", 0.0046, 0.5035, 0.6167], ["Ga", 0.178, 0.8382, 0.6186], ["Ga", 0.0018, 0.0005, 0.6095], ["Ga", 0.1689, 0.336, 0.6172], ["Ga", 0.3377, 0.6687, 0.6161], ["Ga", 0.3375, 0.1688, 0.6188], ["Ga", 0.4966, 0.494, 0.6181], ["Ga", 0.6711, 0.8355, 0.6163], ["Ga", 0.5045, 0.0028, 0.6161], ["Ga", 0.6699, 0.3348, 0.6177], ["Ga", 0.838, 0.6644, 0.6154], ["Ga", 0.8397, 0.1719, 0.6185], ["N", 0.1707, 0.6703, 0.6025], ["N", 0.3375, 0.0048, 0.6028], ["N", 0.1704, 0.169, 0.6034], ["N", 0.3355, 0.5006, 0.6025], ["N", 0.5046, 0.8354, 0.6025], ["N", 0.5021, 0.3324, 0.6029], ["N", 0.6676, 0.6645, 0.6034], ["N", 0.8366, 0.0037, 0.602], ["N", 0.6721, 0.1686, 0.603], ["N", 0.8367, 0.4984, 0.6021], ["N", 0.007, 0.8351, 0.603], ["N", 0.0046, 0.3364, 0.6027], ["Ga", 0.167, 0.667, 0.5599], ["Ga", 0.3338, 0.0009, 0.5601], ["Ga", 0.1696, 0.1693, 0.5594], ["Ga", 0.3341, 0.5004, 0.5599], ["Ga", 0.5002, 0.8336, 0.5597], ["Ga", 0.5007, 0.3334, 0.5602], ["Ga", 0.6658, 0.6655, 0.5602], ["Ga", 0.8319, 0.001, 0.5589], ["Ga", 0.6675, 0.1673, 0.5602], ["Ga", 0.8334, 0.4986, 0.5596], ["Ga", 0.0014, 0.8319, 0.5592], ["Ga", 0.0004, 0.3338, 0.5601], ["N", 0.0, 0.5, 0.5455], ["N", 0.1667, 0.8333, 0.5455], ["N", 0.0, 0.0, 0.5455], ["N", 0.1667, 0.3333, 0.5455], ["N", 0.3333, 0.6667, 0.5455], ["N", 0.3333, 0.1667, 0.5455], ["N", 0.5, 0.5, 0.5455], ["N", 0.6667, 0.8333, 0.5455], ["N", 0.5, 0.0, 0.5455], ["N", 0.6667, 0.3333, 0.5455], ["N", 0.8333, 0.6667, 0.5455], ["N", 0.8333, 0.1667, 0.5455], ["Ga", 0.0, 0.5, 0.5025], ["Ga", 0.1667, 0.8333, 0.5025], ["Ga", 0.0, 0.0, 0.5025], ["Ga", 0.1667, 0.3333, 0.5025], ["Ga", 0.3333, 0.6667, 0.5025], ["Ga", 0.3333, 0.1667, 0.5025], ["Ga", 0.5, 0.5, 0.5025], ["Ga", 0.6667, 0.8333, 0.5025], ["Ga", 0.5, 0.0, 0.5025], ["Ga", 0.6667, 0.3333, 0.5025], ["Ga", 0.8333, 0.6667, 0.5025], ["Ga", 0.8333, 0.1667, 0.5025], ["N", 0.1667, 0.6667, 0.4884], ["N", 0.3333, 1.0, 0.4884], ["N", 0.1667, 0.1667, 0.4884], ["N", 0.3333, 0.5, 0.4884], ["N", 0.5, 0.8333, 0.4884], ["N", 0.5, 0.3333, 0.4884], ["N", 0.6667, 0.6667, 0.4884], ["N", 0.8333, 1.0, 0.4884], ["N", 0.6667, 0.1667, 0.4884], ["N", 0.8333, 0.5, 0.4884], ["N", 0.0, 0.8333, 0.4884], ["N", 1.0, 0.3333, 0.4884], ["Ga", 0.1667, 0.6667, 0.4454], ["Ga", 0.3333, 1.0, 0.4454], ["Ga", 0.1667, 0.1667, 0.4454], ["Ga", 0.3333, 0.5, 0.4454], ["Ga", 0.5, 0.8333, 0.4454], ["Ga", 0.5, 0.3333, 0.4454], ["Ga", 0.6667, 0.6667, 0.4454], ["Ga", 0.8333, 1.0, 0.4454], ["Ga", 0.6667, 0.1667, 0.4454], ["Ga", 0.8333, 0.5, 0.4454], ["Ga", 0.0, 0.8333, 0.4454], ["Ga", 1.0, 0.3333, 0.4454], ["N", 0.0, 0.5, 0.4314], ["N", 0.1667, 0.8333, 0.4314], ["N", 0.0, 0.0, 0.4314], ["N", 0.1667, 0.3333, 0.4314], ["N", 0.3333, 0.6667, 0.4314], ["N", 0.3333, 0.1667, 0.4314], ["N", 0.5, 0.5, 0.4314], ["N", 0.6667, 0.8333, 0.4314], ["N", 0.5, 0.0, 0.4314], ["N", 0.6667, 0.3333, 0.4314], ["N", 0.8333, 0.6667, 0.4314], ["N", 0.8333, 0.1667, 0.4314], ["Ga", 0.0, 0.5, 0.3883], ["Ga", 0.1667, 0.8333, 0.3883], ["Ga", 0.0, 0.0, 0.3883], ["Ga", 0.1667, 0.3333, 0.3883], ["Ga", 0.3333, 0.6667, 0.3883], ["Ga", 0.3333, 0.1667, 0.3883], ["Ga", 0.5, 0.5, 0.3883], ["Ga", 0.6667, 0.8333, 0.3883], ["Ga", 0.5, 0.0, 0.3883], ["Ga", 0.6667, 0.3333, 0.3883], ["Ga", 0.8333, 0.6667, 0.3883], ["Ga", 0.8333, 0.1667, 0.3883], ["N", 0.1667, 0.6667, 0.3743], ["N", 0.3333, 1.0, 0.3743], ["N", 0.1667, 0.1667, 0.3743], ["N", 0.3333, 0.5, 0.3743], ["N", 0.5, 0.8333, 0.3743], ["N", 0.5, 0.3333, 0.3743], ["N", 0.6667, 0.6667, 0.3743], ["N", 0.8333, 1.0, 0.3743], ["N", 0.6667, 0.1667, 0.3743], ["N", 0.8333, 0.5, 0.3743], ["N", 0.0, 0.8333, 0.3743], ["N", 1.0, 0.3333, 0.3743], ["H", 0.3333, 1.0, 0.3519], ["H", 0.1667, 0.1667, 0.3519], ["H", 0.3333, 0.5, 0.3519], ["H", 0.5, 0.8333, 0.3519], ["H", 0.6667, 0.6667, 0.3519], ["H", 0.6667, 0.1667, 0.3519], ["H", 0.8333, 0.5, 0.3519], ["H", 0.0, 0.8333, 0.3519], ["H", 1.0, 0.3333, 0.3519], ["Ga", 0.9953, 0.4989, 0.003], ["Ga", 0.1618, 0.8305, 0.001], ["Ga", 0.9971, 0.0014, 0.0007], ["Ga", 0.1604, 0.3331, 0.0008], ["Ga", 0.3352, 0.6669, 0.0005], ["Ga", 0.3295, 0.1674, 0.9995], ["Ga", 0.4985, 0.5013, 0.9971], ["Ga", 0.6713, 0.834, 0.9994], ["Ga", 0.4944, 0.9989, 0.9993], ["Ga", 0.6613, 0.3277, 0.998], ["Ga", 0.8294, 0.6631, 0.9994], ["Ga", 0.8236, 0.1621, 0.0005], ["N", 0.1672, 0.6657, 0.0146], ["N", 0.3284, 0.9996, 0.0138], ["N", 0.1643, 0.1679, 0.0144], ["N", 0.3311, 0.4985, 0.0132], ["N", 0.5013, 0.8346, 0.0131], ["N", 0.4969, 0.3335, 0.0127], ["N", 0.6642, 0.6646, 0.014], ["N", 0.8323, 0.0018, 0.0146], ["N", 0.6593, 0.1634, 0.0144], ["N", 0.8271, 0.4961, 0.0141], ["N", 0.9957, 0.8322, 0.0138], ["N", 0.9926, 0.3296, 0.0147], ["Ga", 0.1674, 0.6669, 0.0574], ["Ga", 0.3332, 0.0005, 0.0568], ["Ga", 0.1667, 0.1668, 0.057], ["Ga", 0.3339, 0.4998, 0.0565], ["Ga", 0.5009, 0.8341, 0.0565], ["Ga", 0.4999, 0.334, 0.056], ["Ga", 0.6661, 0.666, 0.0565], ["Ga", 0.8331, 0.0003, 0.0571], ["Ga", 0.6656, 0.1667, 0.0569], ["Ga", 0.8314, 0.4993, 0.0569], ["Ga", 0.9989, 0.8329, 0.0568], ["Ga", 0.9989, 0.3322, 0.0574], ["N", 0.0, 0.5, 0.0711], ["N", 0.1667, 0.8333, 0.0711], ["N", 0.0, 0.0, 0.0711], ["N", 0.1667, 0.3333, 0.0711], ["N", 0.3333, 0.6667, 0.0711], ["N", 0.3333, 0.1667, 0.0711], ["N", 0.5, 0.5, 0.0711], ["N", 0.6667, 0.8333, 0.0711], ["N", 0.5, 0.0, 0.0711], ["N", 0.6667, 0.3333, 0.0711], ["N", 0.8333, 0.6667, 0.0711], ["N", 0.8333, 0.1667, 0.0711], ["Ga", 0.0, 0.5, 0.1142], ["Ga", 0.1667, 0.8333, 0.1142], ["Ga", 0.0, 0.0, 0.1142], ["Ga", 0.1667, 0.3333, 0.1142], ["Ga", 0.3333, 0.6667, 0.1142], ["Ga", 0.3333, 0.1667, 0.1142], ["Ga", 0.5, 0.5, 0.1142], ["Ga", 0.6667, 0.8333, 0.1142], ["Ga", 0.5, 0.0, 0.1142], ["Ga", 0.6667, 0.3333, 0.1142], ["Ga", 0.8333, 0.6667, 0.1142], ["Ga", 0.8333, 0.1667, 0.1142], ["N", 0.1667, 0.6667, 0.1282], ["N", 0.3333, 1.0, 0.1282], ["N", 0.1667, 0.1667, 0.1282], ["N", 0.3333, 0.5, 0.1282], ["N", 0.5, 0.8333, 0.1282], ["N", 0.5, 0.3333, 0.1282], ["N", 0.6667, 0.6667, 0.1282], ["N", 0.8333, 1.0, 0.1282], ["N", 0.6667, 0.1667, 0.1282], ["N", 0.8333, 0.5, 0.1282], ["N", 0.0, 0.8333, 0.1282], ["N", 1.0, 0.3333, 0.1282], ["Ga", 0.1667, 0.6667, 0.1712], ["Ga", 0.3333, 1.0, 0.1712], ["Ga", 0.1667, 0.1667, 0.1712], ["Ga", 0.3333, 0.5, 0.1712], ["Ga", 0.5, 0.8333, 0.1712], ["Ga", 0.5, 0.3333, 0.1712], ["Ga", 0.6667, 0.6667, 0.1712], ["Ga", 0.8333, 1.0, 0.1712], ["Ga", 0.6667, 0.1667, 0.1712], ["Ga", 0.8333, 0.5, 0.1712], ["Ga", 0.0, 0.8333, 0.1712], ["Ga", 1.0, 0.3333, 0.1712], ["N", 0.0, 0.5, 0.1853], ["N", 0.1667, 0.8333, 0.1853], ["N", 0.0, 0.0, 0.1853], ["N", 0.1667, 0.3333, 0.1853], ["N", 0.3333, 0.6667, 0.1853], ["N", 0.3333, 0.1667, 0.1853], ["N", 0.5, 0.5, 0.1853], ["N", 0.6667, 0.8333, 0.1853], ["N", 0.5, 0.0, 0.1853], ["N", 0.6667, 0.3333, 0.1853], ["N", 0.8333, 0.6667, 0.1853], ["N", 0.8333, 0.1667, 0.1853], ["Ga", 0.0, 0.5, 0.2283], ["Ga", 0.1667, 0.8333, 0.2283], ["Ga", 0.0, 0.0, 0.2283], ["Ga", 0.1667, 0.3333, 0.2283], ["Ga", 0.3333, 0.6667, 0.2283], ["Ga", 0.3333, 0.1667, 0.2283], ["Ga", 0.5, 0.5, 0.2283], ["Ga", 0.6667, 0.8333, 0.2283], ["Ga", 0.5, 0.0, 0.2283], ["Ga", 0.6667, 0.3333, 0.2283], ["Ga", 0.8333, 0.6667, 0.2283], ["Ga", 0.8333, 0.1667, 0.2283], ["N", 0.1667, 0.6667, 0.2424], ["N", 0.3333, 1.0, 0.2424], ["N", 0.1667, 0.1667, 0.2424], ["N", 0.3333, 0.5, 0.2424], ["N", 0.5, 0.8333, 0.2424], ["N", 0.5, 0.3333, 0.2424], ["N", 0.6667, 0.6667, 0.2424], ["N", 0.8333, 1.0, 0.2424], ["N", 0.6667, 0.1667, 0.2424], ["N", 0.8333, 0.5, 0.2424], ["N", 0.0, 0.8333, 0.2424], ["N", 1.0, 0.3333, 0.2424], ["H", 0.3333, 1.0, 0.2648], ["H", 0.1667, 0.1667, 0.2648], ["H", 0.3333, 0.5, 0.2648], ["H", 0.5, 0.8333, 0.2648], ["H", 0.6667, 0.6667, 0.2648], ["H", 0.6667, 0.1667, 0.2648], ["H", 0.8333, 0.5, 0.2648], ["H", 0.0, 0.8333, 0.2648], ["H", 1.0, 0.3333, 0.2648], ["O", 0.0388, 0.1758, 0.8516], ["O", 0.0067, 0.21, 0.9115], ["O", 0.4293, 0.2718, 0.7168], ["Lu", 0.4834, 0.6656, 0.7388], ["Hf", 0.3906, 0.5932, 0.8463], ["Lu", 0.6892, 0.9409, 0.8645], ["O", 0.8467, 0.358, 0.8142], ["O", 0.6868, 0.147, 0.7008], ["Lu", 0.5915, 0.046, 0.7424], ["O", 0.0093, 0.4344, 0.7698], ["O", 0.5369, 0.8356, 0.7059], ["O", 0.811, 0.984, 0.8214], ["Hf", 0.8234, 0.6861, 0.739], ["Hf", 0.0842, 0.0347, 0.8686], ["O", 0.9209, 0.6906, 0.895], ["O", 0.1124, 0.9821, 0.911], ["O", 0.0914, 0.7988, 0.7345], ["Lu", 0.9699, 0.7517, 0.8072], ["O", 0.4014, 0.3935, 0.7768], ["O", 0.299, 0.1569, 0.9587], ["O", 0.7491, 0.1518, 0.8504], ["O", 0.5587, 0.8637, 0.7658], ["O", 0.6826, 0.6847, 0.913], ["O", 0.292, 0.6541, 0.7556], ["Hf", 0.7519, 0.6748, 0.8722], ["O", 0.6215, 0.3881, 0.7886], ["O", 0.0843, 0.8789, 0.8457], ["Hf", 0.6268, 0.1272, 0.9286], ["Hf", 0.3743, 0.8431, 0.685], ["Hf", 0.1038, 0.6281, 0.7468], ["O", 0.4901, 0.4834, 0.6586], ["O", 0.8594, 0.1789, 0.6582], ["O", 0.6365, 0.6042, 0.7182], ["Lu", 0.3021, 0.9889, 0.9317], ["O", 0.1283, 0.3166, 0.9603], ["O", 0.7988, 0.1683, 0.9599], ["Hf", 0.1284, 0.353, 0.8808], ["Lu", 0.0195, 0.722, 0.6857], ["Hf", 0.4582, 0.2488, 0.7605], ["O", 0.9031, 0.825, 0.7058], ["O", 0.251, 0.6682, 0.8399], ["O", 0.0005, 0.0102, 0.9599], ["Lu", 0.5391, 0.7359, 0.9317], ["Lu", 0.1034, 0.9933, 0.7399], ["Hf", 0.5793, 0.5472, 0.8014], ["O", 0.0261, 0.3922, 0.711], ["O", 0.2518, 0.7967, 0.9072], ["O", 0.2006, 0.4214, 0.822], ["O", 0.0083, 0.5003, 0.9623], ["O", 0.6728, 0.3301, 0.658], ["O", 0.1858, 0.3488, 0.6579], ["O", 0.162, 0.811, 0.9606], ["O", 0.0452, 0.1956, 0.7877], ["Lu", 0.6756, 0.6578, 0.6746], ["Lu", 0.7576, 0.008, 0.6885], ["O", 0.4782, 0.0063, 0.9588], ["O", 0.015, 0.5071, 0.6576], ["Lu", 0.6621, 0.49, 0.9346], ["O", 0.8815, 0.5909, 0.7719], ["O", 0.6996, 0.8399, 0.9599], ["O", 0.5837, 0.7176, 0.8626], ["O", 0.3262, 0.4915, 0.7075], ["Lu", 0.4419, 0.2839, 0.8699], ["Lu", 0.3789, 0.7884, 0.7952], ["O", 0.5107, 0.9242, 0.8314], ["Hf", 0.9517, 0.3263, 0.937], ["Lu", 0.8404, 0.355, 0.6862], ["Lu", 0.5062, 0.1714, 0.6848], ["Hf", 0.3137, 0.3163, 0.6888], ["O", 0.8372, 0.0538, 0.7351], ["O", 0.7571, 0.6546, 0.8267], ["O", 0.4699, 0.0753, 0.7806], ["O", 0.7476, 0.1443, 0.7848], ["O", 0.0918, 0.4903, 0.9093], ["Lu", 0.7723, 0.9274, 0.7769], ["Lu", 0.8899, 0.8299, 0.9311], ["O", 0.193, 0.6768, 0.7036], ["O", 0.3222, 0.508, 0.8854], ["O", 0.5102, 0.5192, 0.9568], ["O", 0.7968, 0.2961, 0.9082], ["Hf", 0.0747, 0.5183, 0.8169], ["O", 0.615, 0.9535, 0.9088], ["O", 0.333, 0.6715, 0.6566], ["O", 0.5751, 0.2447, 0.8436], ["O", 0.9372, 0.8689, 0.7697], ["O", 0.2612, 0.157, 0.8391], ["O", 0.9648, 0.5921, 0.8397], ["O", 0.402, 0.9916, 0.7144], ["O", 0.1981, 0.8444, 0.6587], ["Hf", 0.1491, 0.1715, 0.9365], ["O", 0.2515, 0.1285, 0.7726], ["O", 0.4774, 0.1458, 0.906], ["O", 0.7005, 0.8459, 0.6559], ["O", 0.85, 0.6606, 0.6551], ["O", 0.6483, 0.2711, 0.7429], ["Hf", 0.9098, 0.193, 0.8218], ["O", 0.2368, 0.2325, 0.8937], ["Lu", 0.0236, 0.2499, 0.7423], ["Hf", 0.243, 0.2668, 0.8062], ["Hf", 0.7939, 0.3806, 0.7731], ["O", 0.4441, 0.4371, 0.8361], ["O", 0.1425, 0.1852, 0.7149], ["Hf", 0.1819, 0.5064, 0.6816], ["O", 0.1401, 0.7058, 0.7913], ["O", 0.8684, 0.902, 0.8784], ["O", 0.654, 0.4609, 0.8835], ["O", 0.6525, 0.3158, 0.9577], ["O", 0.8321, 0.6533, 0.959], ["O", 0.673, 0.6926, 0.7687], ["O", 0.4664, 0.652, 0.8044], ["Hf", 0.5928, 0.1139, 0.8172], ["Hf", 0.1756, 0.655, 0.9392], ["O", 0.8862, 0.5469, 0.7158], ["Lu", 0.7894, 0.3688, 0.8628], ["Lu", 0.107, 0.7315, 0.8715], ["O", 0.4931, 0.998, 0.6564], ["O", 0.3394, 0.184, 0.6594], ["O", 0.3425, 0.6729, 0.9584], ["O", 0.9994, 0.384, 0.8545]]}, "definitions": "The barrier for holes is the channel's valence edge less the insulator's, and that for electrons is the insulator's conduction edge less the channel's. By our own rule, the glass's valence edge passes over one filled level for every 20 anions, which in oxides usually puts it 0.2 to 0.7 eV under the highest, and with nitrogen can put it further. Its conduction edge passes over up to as many empty levels that are spread over fewer than ten atoms.", "run_times": ["r²SCAN and HSE06 on the channel's crystal (4 atoms): 11 s on 16 vCPUs (Intel Xeon).", "melt, quench and vibrations of the glass with PET-MAD, 6 runs (99 atoms): 1,200 to 2,535 s each on 4 vCPUs (AMD EPYC, Intel Xeon).", "r²SCAN relaxation of the glass in the DFT code, 6 runs (99 atoms): 207 to 644 s each on 16 vCPUs (AMD EPYC, Intel Xeon).", "levels of the glass in the DFT code, once with HSE06 and twice with dielectric-dependent PBE0, 6 runs (99 atoms): 538 to 1,775 s each on 16 vCPUs (AMD EPYC, Intel Xeon).", "melt and quench of the insulator on the channel with PET-MAD, 10 runs (287 atoms): 1,375 to 1,988 s each on 16 vCPUs (AMD EPYC).", "r²SCAN relaxation of the stack in the DFT code, 10 runs (377 atoms): 572 to 1,233 s each on 16 vCPUs (AMD EPYC, Intel Xeon)."]}